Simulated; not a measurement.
{"formula": "La2GaAl3", "space_group": "Fmmm", "property": "Bader charges", "method": {"name": "r²SCAN, with Bader's analysis of the density", "program": "our DFT code", "known_error": "In our tests on over 100 crystals, our DFT code's and VASP's mean charges of an element differed by 0.01 e in the median, and by about 0.3 e at most, in perchlorates, where our DFT code's match a calculation with all the electrons."}, "notes": ["A Bader charge is not an oxidation state: in a salt it's usually smaller, and in an alloy it also counts how the atoms share the space.", "Our own script averages the atoms' charges, and gives any maximum of the density on a bond between two like atoms of a non-metal or metalloid to those atoms.", "Electrons between the atoms, as in an electride, count as an atom's unless the density has a maximum there."], "structure": {"cell": {"a": 8.823, "b": 8.995, "c": 15.268}, "sites": [["La", "8f", 0.25, 0.25, 0.25], ["La", "8h", 0, 0.2484, 0], ["Ga", "8i", 0, 0, 0.1669], ["Al", "8i", 0, 0, 0.3317], ["Al", "16n", 0.2481, 0, 0.0843]], "relaxed_in": "r²SCAN", "starting_structure": "a calculated one from the Alexandria database"}, "values": {"mean_charges_e": {"La": 1.41, "Ga": -1.95, "Al": -0.29}, "mean_basin_volumes_Å3": {"La": 25.0, "Ga": 31.9, "Al": 23.2}}, "ground_state": {"method": "r²SCAN", "program": "our DFT code", "energy_above_hull_meV_per_atom": 16, "magnetic_order": "none"}, "run_times": {"this_property": ["Our DFT code, r²SCAN single point with Bader charges (12 atoms, 288 k-points): 11 s on 16 vCPUs (AMD EPYC)."]}}